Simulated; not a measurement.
{"formula": "Fr2CuBrCl3", "space_group": "I4mm", "property": "Bader charges", "method": {"name": "r²SCAN+rVV10, with Bader's analysis of the density", "program": "our DFT code", "known_error": "In our tests on over 100 crystals, our DFT code's and VASP's mean charges of an element differed by 0.01 e in the median, and by about 0.3 e at most, in perchlorates, where our DFT code's match a calculation with all the electrons."}, "notes": ["A Bader charge is not an oxidation state: in a salt it's usually smaller, and in an alloy it also counts how the atoms share the space.", "Our own script averages the atoms' charges, and gives any maximum of the density on a bond between two like atoms of a non-metal or metalloid to those atoms.", "Electrons between the atoms, as in an electride, count as an atom's unless the density has a maximum there.", "The values leave out spin–orbit coupling.", "The remaining notes are on the crystal's structure and ground state.", "Nearly all the compounds of Fr from which the hull is built are copies of like elements' compounds, so a missing competing phase is likelier than usual.", "r²SCAN binds monovalent Cu in halides too weakly against divalent Cu and the metal, by 0.3 to 0.5 eV for each Cu atom in our tests against measurement. So it makes the real CuCl, CuBr and CuI unstable, and halides with less Cu too stable.", "Without a U, r²SCAN+rVV10 can turn an insulating oxide or halide with moments into a metal.", "r²SCAN+rVV10 can give a metal moments that are too large, or that the real one lacks, and can choose the wrong order."], "caution": "The crystal's structure or ground state is in some doubt; see the notes after the results.", "structure": {"cell": {"a": 5.14, "c": 16.833}, "sites": [["Fr", "2a", 0, 0, 0], ["Fr", "2a", 0, 0, 0.2838], ["Cu", "2a", 0, 0, 0.6375], ["Br", "2a", 0, 0, 0.7837], ["Cl", "2a", 0, 0, 0.5008], ["Cl", "4b", 0, 0.5, 0.1398]], "relaxed_in": "r²SCAN+rVV10", "starting_structure": "a guess, made by putting other elements into another crystal's structure, with its cell estimated from like compounds, by learned potentials and a fit to DFT's volumes"}, "values": {"mean_charges_e": {"Fr": 0.86, "Cu": 0.98, "Br": -0.64, "Cl": -0.69}, "mean_basin_volumes_Å3": {"Fr": 41.1, "Cu": 11.2, "Br": 37.2, "Cl": 28.7}}, "ground_state": {"method": "r²SCAN+rVV10", "program": "our DFT code", "energy_above_hull_meV_per_atom": 35, "magnetic_order": "ferromagnetic", "kind_of_order_is_decided_in_this_method": false}, "notes_on_the_results": {"notes": ["The basins leave out 3% of the cell, where the density is under 0.001 electrons per bohr³.", "The remaining notes are on the crystal's structure and ground state.", "The magnetic order is undecided, since the lowest states are too close to rank with confidence.", "The Cu ions lie on a symmetry axis and, by a rough count from the net moment, may have their d level partly filled, and no run started from a Jahn–Teller distortion that alternates from ion to ion. So r²SCAN+rVV10 could have missed a gap that needs such a distortion, or an order of the orbitals or charges."]}, "run_times": {"this_property": ["Our DFT code, r²SCAN+rVV10 single point with Bader charges (7 atoms, 392 k-points, spin-polarised): 51 s on 16 vCPUs (Intel Xeon)."]}}